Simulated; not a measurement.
{"formula": "ScNbCo2", "space_group": "P4/mmm", "property": "relaxed structure and formation energy", "method": {"name": "r²SCAN", "program": "dft", "known_error": "On magnetic metals in our tests, it missed measured formation enthalpies by 0.08 eV per atom and volumes by 2% on average. Its competing phases and elements may have used any of our builds. Put on one zero, their energies agreed within 0.13 meV per atom in nine of ten, but about one magnetic run in fifty ended in another state."}, "notes": ["A learned potential took the relaxation's first steps, and DFT finished it. No distortion of lower symmetry was looked for, except any that an order of spins or orbitals brings, so the crystal may be unstable against one.", "The hull is built from a list of measured and predicted phases of these elements, in the same method. Most of those were relaxed by a learned potential and then loosely by DFT, which in a few left the potential's cell as it was.", "In our tests the cohesive energies of 22 transition metals missed by 0.4 eV per atom on average, and a compound carries its elements' errors in proportion.", "The states at the Fermi level are averaged over about 0.1 eV.", "The formation energy is relative to hcp Sc (ferromagnetic in r²SCAN, unlike the real metal; the moments lower that metal by about 40 meV per Sc atom), bcc Nb and ferromagnetic fcc Co (lower in r²SCAN than its usual form).", "Our list of phases has no other structure of this formula, so none was compared.", "r²SCAN puts the magnetic metals Cr, Fe and Co too low in energy beside many of their compounds, so one that has been made can seem unstable, most of all where that element is among its competing phases. In our tests, the formation energies of CoSb, Co₂P, Zr₂Co, HfCo₂, FeGe, FeSi and Cr₃Si lay about 0.1 to 0.2 eV per atom above measured ones, but those of Pt's alloys with Cr or Fe (CrPt₃, FePt, FePt₃ and Fe₃Pt) lay about as far below.", "r²SCAN can give a metal moments that are too large, or that the real one lacks, and can choose the wrong order."], "structure": {"cell": {"a": 3.091, "c": 6.342}, "sites": [["Sc", "1a", 0, 0, 0], ["Nb", "1b", 0, 0, 0.5], ["Co", "2h", 0.5, 0.5, 0.2684]], "relaxed_in": "r²SCAN", "before_relaxation": {"source": "a calculated one from the Alexandria database", "space_group": "P4/mmm", "cell": {"a": 3.088, "c": 6.333}, "sites": [["Sc", "1a", 0, 0, 0], ["Nb", "1b", 0, 0, 0.5], ["Co", "2h", 0.5, 0.5, 0.2669]]}}, "values": {"formation_energy_eV_per_atom": -0.229, "energy_above_hull_meV_per_atom": 0, "cohesive_energy_eV_per_atom": 5.21, "band_gap_eV": 0.0, "states_at_fermi_level_per_eV_per_atom": 0.53, "unenhanced_sommerfeld_coefficient_mJ_per_K2_per_mol_of_atoms": 1.24, "density_g_per_cm3": 7.01, "volume_Å3_per_atom": 15.15, "magnetic_order": "ferromagnetic", "kind_of_order_is_decided_in_this_method": true, "net_moment_μB_per_formula_unit": 2.11, "dimensions_of_bonding": 3, "is_polar": false, "nearest_neighbours_Å": {"Nb–Co": 2.63, "Sc–Co": 2.77}, "neighbours": {"Sc": "8 Co at 2.77 Å, 4 Sc at 3.09 Å and 2 Nb at 3.17 Å", "Nb": "8 Co at 2.63 Å, 4 Nb at 3.09 Å and 2 Sc at 3.17 Å", "Co": "4 Nb at 2.63 Å, 4 Sc at 2.77 Å and 5 Co (1 at 2.94 and 4 at 3.09 Å)"}, "lowest_mixture_of_other_formulas": [{"formula": "Sc5NbCo6", "space_group": "Immm", "share_of_atoms": 0.6, "formation_energy_eV_per_atom": -0.292, "structure_is_from": "Alexandria"}, {"formula": "NbCo", "space_group": "Pm-3m", "share_of_atoms": 0.4, "formation_energy_eV_per_atom": -0.127, "structure_is_from": "the Materials Project"}], "energy_above_that_mixture_meV_per_atom": -3}, "run_times": {"relaxation_and_ground_state": ["The learned potential PET-OMat, first guess at the structure, which DFT may not use (4 atoms): 8 s on 4 vCPUs (Intel Xeon).", "r²SCAN single point, 14 runs: from 5 s (4 atoms, 512 k-points, light settings) to 32 s (8 atoms, 256 k-points, spin-polarised, light settings) on 4 vCPUs, summing to 3.3 min.", "r²SCAN single point, 3 runs (8 atoms, spin-polarised): from 11 s (720 k-points) to 33 s (1,734 k-points) on 16 vCPUs, summing to 63 s.", "r²SCAN relaxation (4 atoms, 576 k-points, spin-polarised, 6 steps): 15 s on 4 vCPUs (AMD EPYC).", "r²SCAN relaxation, 6 runs (spin-polarised): from 9 s (8 atoms, 300 k-points, 4 steps) to 36 s (4 atoms, 3,468 k-points, 5 steps) on 16 vCPUs, summing to 94 s.", "r²SCAN single point with band energies (4 atoms, 3,468 k-points, bands at 306 k-points, spin-polarised): 9 s on 16 vCPUs (AMD EPYC).", "Together these used 59 vCPU-minutes."]}}